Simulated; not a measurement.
{"formula": "ZnGeO3", "space_group": "R3c", "property": "Seebeck coefficient against doping and temperature", "of": {"carriers": "electrons"}, "method": {"name": "Boltzmann equation at a constant relaxation time, on r²SCAN's bands with spin–orbit coupling", "program": "The DFT code and BoltzTraP2 26.3.1"}, "notes": ["BoltzTraP2 interpolated the bands from 141 k-points that symmetry leaves distinct, and misses further points near the edges by about 1 meV.", "Each mass is that of one parabolic band with as many electrons and the same conductivity or Seebeck coefficient.", "The values without an axis are for grains of all orientations side by side.", "While one sign of carrier conducts, the coefficient depends on how the relaxation time changes with energy, and not on its length. The second set of values has scattering in proportion to the density of states, which in doped crystals missed measurements by more, nearly always falling short, and sometimes had the wrong sign.", "The highest power factor is sought among the dopings of 10¹⁷ to 10²¹ per cm³ that give the coefficient the carriers' own sign, and leave the Fermi level within 0.5 eV of the gap.", "Doping only moves the Fermi level in the static crystal's bands, which is crude at 10²¹ per cm³. Phonon drag and polarons are left out, and whether the crystal can be so doped or so heated isn't calculated.", "The remaining notes are on the crystal's structure and ground state.", "The gap of an oxide of Zn, Cd, In or tetravalent Sn in r²SCAN is often half the real one."], "caution": "Some of these results are doubtful; see the notes after them.", "values": {"net_doping_per_cm3": [1e+18, 1e+19, 1e+20, 1e+21], "seebeck_coefficient_microvolt_per_K": {"300 K": [-319, -140, -38, null], "600 K": [-410, -219, -74, null], "900 K": [-464, -270, -106, null]}, "seebeck_coefficient_with_scattering_by_density_of_states_microvolt_per_K": {"300 K": [-270, -103, -20, null], "600 K": [-359, -172, -41, null], "900 K": [-410, -218, -64, null]}, "seebeck_coefficient_by_axis_microvolt_per_K": {"a": {"300 K": [-319, -140, -38, null], "600 K": [-410, -219, -74, null], "900 K": [-464, -270, -106, null]}, "c": {"300 K": [-319, -140, -38, null], "600 K": [-410, -219, -74, null], "900 K": [-464, -270, -106, null]}}, "conductivity_over_relaxation_time_1e18_per_ohm_m_s": {"300 K": [0.11, 1.0, 9.2, null], "600 K": [0.1, 1.0, 9.1, null], "900 K": [0.098, 0.97, 8.9, null]}, "conductivity_over_relaxation_time_by_axis_1e18_per_ohm_m_s": {"a": {"300 K": [0.11, 1.0, 9.1, null], "600 K": [0.1, 0.99, 8.9, null], "900 K": [0.097, 0.95, 8.7, null]}, "c": {"300 K": [0.11, 1.1, 9.5, null], "600 K": [0.11, 1.0, 9.4, null], "900 K": [0.1, 1.0, 9.2, null]}}, "fermi_level_above_the_conduction_band_bottom_eV": {"300 K": [-0.03, 0.06, 0.28, null], "600 K": [-0.11, 0.02, 0.27, null], "900 K": [-0.22, -0.03, 0.26, null]}, "conductivity_mass_in_electron_masses": {"300 K": [0.26, 0.27, 0.31, null], "600 K": [0.28, 0.28, 0.31, null], "900 K": [0.29, 0.29, 0.32, null]}, "seebeck_mass_in_electron_masses": {"300 K": [0.26, 0.26, 0.27, null], "600 K": [0.26, 0.26, 0.27, null], "900 K": [0.27, 0.27, 0.28, null]}, "highest_power_factor_over_relaxation_time_1e10_W_per_m_K2_s": {"300 K": 2.1, "600 K": 5.7, "900 K": 10}, "doping_at_that_power_factor_per_cm3": {"300 K": 1e+19, "600 K": 3e+19, "900 K": 6e+19}, "seebeck_coefficient_at_that_power_factor_microvolt_per_K": {"300 K": -133, "600 K": -133, "900 K": -136}, "gap_of_these_bands_eV": 2.44}, "structure": {"cell": {"a": 5.016, "c": 13.051}, "sites": [["Zn", "6a", 0, 0, 0], ["Ge", "6a", 0, 0, 0.2238], ["O", "18b", 0.0542, 0.345, 0.2967]], "relaxed_in": "r²SCAN", "starting_structure": "a calculated one from the Open Quantum Materials Database"}, "ground_state": {"method": "r²SCAN", "program": "dft", "energy_above_hull_meV_per_atom": 81, "magnetic_order": "none"}, "notes_on_the_results": {"notes": ["The bands have a gap of 2.44 eV, against a gap of 2.46 eV without spin–orbit coupling.", "Within 0.3 eV of their bottom, the conduction bands have minima at Γ (one valley).", "A null Seebeck coefficient at one doping is where the Fermi level would lie over 0.5 eV beyond the gap, which wasn't calculated.", "The remaining notes are on the crystal's structure and ground state.", "Another structure of this formula, one from the Materials Project in space group R-3, lies 65 meV per atom below the crystal."], "on_the_method": {"known_error": "In our only tests with gaps over 1 eV in r²SCAN, on three oxides and TiCoSb, whose gaps reach 2.2 eV, it fell short of all 14 measured coefficients, typically by a third."}}, "run_times": {"this_property": ["r²SCAN+SOC single point with band energies, 2 runs (10 atoms, 98 k-points): 11 s (bands at 49 k-points) and 13 s (bands at 102 k-points) on 16 vCPUs (AMD EPYC).", "r²SCAN+SOC single point with band energies (10 atoms, 98 k-points, bands at 18 k-points): 15 s on 4 vCPUs (AMD EPYC).", "BoltzTraP2, band interpolation and Boltzmann transport (10 atoms, 16 bands, 141 irreducible k-points): 12 s on 4 vCPUs (Intel Xeon).", "BoltzTraP2, band interpolation and search for valleys (10 atoms, 16 bands, 141 irreducible k-points): 4 s on 4 vCPUs (Intel Xeon).", "Together these used 8.5 vCPU-minutes."]}}